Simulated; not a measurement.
{"formula": "Ba2MgZn4Sn3", "space_group": "P-4m2", "property": "Mössbauer parameters", "of": {"nucleus": "119Sn"}, "method": {"name": "r²SCAN", "program": "dft", "known_error": "In our tests its isomer shifts missed 27 measured ones by 0.12 mm/s on average, and its splittings were typically a quarter off, and too large for tin(II)."}, "notes": ["The parameters are for atoms at rest. Velocities are for the γ ray of 23.87 keV. The splitting has the sign of eQVzz, for the excited level's tabulated quadrupole moment Q of −132 mb (Stone, IAEA, INDC(NDS)-0833, 2021). A site's number counts its element's sites in the structure's order.", "The isomer shift is against CaSnO₃ or SnO₂, from the density at the nucleus by a straight line that is fitted to the measured shifts of 27 sites. How well it ranks similar crystals hasn't been tested.", "Spin–orbit coupling is left out, which can move the gradients at and beside Sn. In our tests it moved some heavy elements' by next to nothing, and Bi's in Bi₂Se₃ by over half."], "structure": {"cell": {"a": 4.66, "c": 11.625}, "sites": [["Ba", "2g", 0, 0.5, 0.2616], ["Mg", "1a", 0, 0, 0], ["Zn", "1c", 0.5, 0.5, 0.5], ["Zn", "1d", 0, 0, 0.5], ["Zn", "2g", 0, 0.5, 0.8633], ["Sn", "1b", 0.5, 0.5, 0], ["Sn", "2g", 0, 0.5, 0.6289]], "relaxed_in": "r²SCAN", "starting_structure": "a calculated one from the Alexandria database"}, "values": {"sites": {"Sn1": {"isomer_shift_mm_per_s": 1.9, "quadrupole_splitting_mm_per_s": 0.58, "Vzz_1e21_V_per_m2": -6.94, "asymmetry": 0, "Vzz_axis": "along c"}, "Sn2": {"isomer_shift_mm_per_s": 1.87, "quadrupole_splitting_mm_per_s": -0.31, "Vzz_1e21_V_per_m2": 3.79, "asymmetry": 0.12, "Vzz_axis": "along c (towards a neighbouring Zn)"}}, "mean_isomer_shift_mm_per_s": 1.88}, "ground_state": {"method": "r²SCAN", "program": "dft", "energy_above_hull_meV_per_atom": 53, "magnetic_order": "none"}, "notes_on_the_results": {"notes": ["By Löwdin's projections, Sn1's valence shell holds 1.62 s and 3.68 p electrons, of which the p orbital along the axis of Vzz holds 1.21 electrons, and the two across it 1.24 each on average; Sn2's valence shell holds 1.52 s and 3.61 p electrons, of which the p orbital along the axis of Vzz holds 1.21 electrons, and the two across it 1.20 each on average. These counts move charge from anions to cations, so they compare only between sites with like neighbours, and to about 0.03 electron. In our tests an imbalance of under 0.2 electron followed the gradient poorly. In a few test crystals an s electron was worth about +3.6 mm/s of shift, and a p electron −0.4."]}, "run_times": {"this_property": ["r²SCAN single point with electric field gradients (10 atoms, 1,568 k-points): 24 s on 16 vCPUs (AMD EPYC).", "r²SCAN single point with electric field gradients (10 atoms, 726 k-points): 44 s on 4 vCPUs (AMD EPYC).", "r²SCAN single point (10 atoms, 384 k-points): 77 s on 4 vCPUs (Intel Xeon).", "Together these used 14 vCPU-minutes."]}}